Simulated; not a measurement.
{"step": "CH3CH(CH3)CH2C(CH3)CH3* → CH3CH(CH3)CHC(CH3)CH3* + H*", "face": "Ru(0001)", "about": "Part of a network of reactions for the thermal atomic layer deposition of Ru on itself. The slab was cut from the crystal at rev-vdW-DF2's lattice (a = 2.711, c = 4.276 Å), and is 6.4 Å thick, with its lowest 50% of atoms held. In rev-vdW-DF2's tests of this slab with Cl, CO and an adatom, a finer k-mesh than the energies' moved an energy of adsorption by up to 0.01 eV (0.5%), a wider cell (where the site was the same) by 0.01 eV (0.6%), and more held layers by 0.07 eV (3.3%), where the percentages are of those energies' mean size.", "method": "Plane-wave PAW DFT in our DFT code. rev-vdW-DF2 made the structures and vibrations, from starts that learned potentials proposed, and r²SCAN+rVV10, optB88-vdW and RPBE are single points on those structures. optB88-vdW is close kin to rev-vdW-DF2, so their agreement shows little, and RPBE has no dispersion, so it binds large fragments too weakly. A star marks what is adsorbed. Each fragment is alone in its cell on a clean face, where a film that grows is crowded and rough. Energies are electronic, with no zero-point energy unless they say so. The slab is Ru64, with its lowest 32 atoms held, in a cell of 1.02 nm² by 25 Å, with a dipole correction. Its k-mesh is 2×2 shifted for structures and 3×3 shifted for energies, which are extrapolated from a Gaussian smearing of 0.2 eV. Each energy had a search for lower electronic states. rev-vdW-DF2's also tested for a magnet, and the other methods have spin only where it found one. Wavenumbers are with the slab held still, so by the reduced mass the stretch of a bond to one of its atoms is too low, by up to about half where that atom is much the lighter. Reactants and products are each at their lowest found, and apart, from runs that aren't among those timed here. Atoms count as bonded within 1.22 times the sum of their covalent radii plus 0.1 Å, and hollows of different stacking aren't told apart.", "search": "The learned potential PET-MAD began 18 scans and 40 guesses with the bonds half made, and refined the lowest, which it also tried at 24 other places. DFT tried 3 of the lowest paths, and a lower one may exist. Moves between sites and conformers are taken to be faster than the step. One calculator jumped between all these structures, which is the likely cause of any warning on its trajectory's energy.", "known_errors": ["Against 15 barriers of small molecules on Ru, Rh, Ir and NiAl, derived from measurements (three are those of functionals that match molecular beams, one of them RPBE), the mean absolute error was 0.41 eV (46% of the mean size) in rev-vdW-DF2, 0.50 (55%) in r²SCAN+rVV10, 0.35 (39%) in optB88-vdW and 0.16 (18%) in RPBE. On average rev-vdW-DF2 put the 7 from the gas 0.56 eV (77%) too low, the 5 splittings on the surface 0.29 eV (31%) too low and the 3 recombinations 0.28 eV (22%) too high. In rev-vdW-DF2, 29 differences between them of over 0.2 eV (0.87 on average) were 58% off, and 86% had the right sign. So rev-vdW-DF2 missed our pass mark (0.2 eV and 25%, with differences under 50% off and 85% right in sign). RPBE met it. Trends between faces are barely tested. No measured case had a halogen, a precursor or a large ligand, or was on Mo or a silicide.", "A random 162 steps were searched again on PET-MAD alone, about three times as hard and from another seed. In rev-vdW-DF2 its top was over 0.1 eV lower (about 14% of a typical barrier) in 24, and that much higher in 11. Only 10 of the lower ones were converged saddles that lead to the products, and those were at most 0.5 eV lower.", "As a test of the program alone, VASP made r²SCAN+rVV10 single points on the same structures for 1099 steps of smaller fragments without spin. Its barriers differed from our DFT code's by a mean 0.004 eV (0.6% of their mean size), and by at most 0.03."], "outcome": "The top is a saddle that was converged on DFT's forces, with a negative curvature along its mode. DFT relaxations from its two sides gave the structures before and after it. Those could stop at 0.05 eV/Å, so either may be a shelf and no true minimum.", "top_above_the_reactants_eV": {"rev-vdW-DF2": 0.29, "r²SCAN+rVV10": 0.27, "optB88-vdW": 0.38, "RPBE": 0.25, "range": "0.13 eV, 44% of their mean size (0.11 eV without RPBE)"}, "reaction_energy_eV": {"rev-vdW-DF2": -0.57, "r²SCAN+rVV10": -0.66, "optB88-vdW": -0.42, "RPBE": -0.4, "range": "0.26 eV, 51% of their mean size (0.24 eV without RPBE)", "signs": "agree"}, "rates": {"about": "By transition-state theory, at kT/h over the highest in free energy of the top and the two sides, with no tunnelling, diffusion or count of equivalent paths. Where two fragments meet, a constant is per site, and is to be multiplied by both coverages. The adsorbate's atoms vibrate harmonically on a rigid slab, with imaginary modes and those under 50 cm⁻¹ raised to that, which understates the entropy of what is loosely bound.", "°C": [200, 300, 400], "forward": {"rev-vdW-DF2_zero_point_change_to_the_top_eV": -0.1, "rev-vdW-DF2_prefactor_over_the_top_at_300_°C_per_s": "4.5e+12", "log10_rate_constant_per_s": {"rev-vdW-DF2": [10.6, 11.0, 11.3], "r²SCAN+rVV10": [10.7, 11.1, 11.4], "optB88-vdW": [9.6, 10.2, 10.6], "RPBE": [11.0, 11.4, 11.6], "range": [1.4, 1.2, 1.0], "range_without_RPBE": [1.1, 0.9, 0.8]}}, "backward": {"rev-vdW-DF2_zero_point_change_to_the_top_eV": 0.01, "rev-vdW-DF2_prefactor_over_the_top_at_300_°C_per_s": "1.4e+13", "log10_rate_constant_per_s": {"rev-vdW-DF2": [3.9, 5.5, 6.7], "r²SCAN+rVV10": [3.0, 4.8, 6.1], "optB88-vdW": [4.5, 6.0, 7.1], "RPBE": [6.1, 7.4, 8.3], "range": [3.1, 2.6, 2.2], "range_without_RPBE": [1.5, 1.2, 1.0]}}}, "in_rev-vdW-DF2": {"apart": {"CH3CH(CH3)CH2C(CH3)CH3*": "C to 1 Ru; H to 1 Ru", "CH3CH(CH3)CHC(CH3)CH3*": "C to 1 Ru (×2); H to 1 Ru", "H*": "H to 3 Ru"}, "along_the_path": {"before": {"eV_against_the_top_on_the_structures_mesh": -0.01, "parting_C10–H12_Å": 1.29, "bonded": "C to 1 Ru (×2); H to 1 Ru"}, "top": {"eV_against_the_top_on_the_structures_mesh": 0.0, "parting_C10–H12_Å": 1.43, "bonded": "C to 1 Ru (×2); H to 1 Ru"}, "after": {"eV_against_the_top_on_the_structures_mesh": -0.27, "parting_C10–H12_Å": 2.17, "bonded": "C to 1 Ru (×2); H to 1 Ru; H to 3 Ru"}}, "at_the_top": {"bonds_to_the_slab_Å": {"C5–Ru(s)": [2.2], "C10–Ru(s)": [2.35], "H12–Ru(s)": [1.76]}, "own_bonds_Å": {"C1–C5": 1.51, "C5–C6": 1.51, "C5–C10": 1.46, "C10–C13": 1.53, "C13–C15": 1.54, "C13–C19": 1.52}, "bader_charge_e": -0.14, "bader_charges_e": {"C1": -0.01, "C5": -0.09, "C6": -0.03, "C10": -0.08, "C13": 0.08, "C15": 0.02, "C19": 0.01}, "work_function_eV": {"clean": 5.3, "with_it": 3.97}, "d_band_centre_of_the_bonded_atoms_when_clean_eV": -1.46, "largest_move_of_a_slab_atom_Å": 0.3, "wavenumbers_cm-1": "547i 31 70 77 102 129 186 194 206 214 246 263 325 333 362 394 411 437 462 518 650 779 838 894 900 912 939 943 986 1026 1074 1086 1115 1141 1178 1249 1269 1290 1318 1339 1345 1353 1361 1370 1380 1398 1426 1445 1447 1456 1492 1578 2519 2624 2815 2869 2879 2912 2939 2950 2963 2981 2999 3004 3022 3023", "structure_Å": "C1 0.00 0.00 2.68; H2 -0.74 0.63 2.12; H3 -0.33 0.14 3.74; H4 1.00 0.45 2.57; C5 -0.04 -1.47 2.31; C6 -1.38 -2.08 2.62; H7 -2.23 -1.64 2.00; H8 -1.42 -3.18 2.56; H9 -1.73 -1.79 3.63; C10 1.18 -2.23 2.58; H11 2.02 -1.58 2.88; H12 1.84 -2.71 1.41; C13 1.15 -3.52 3.40; H14 0.34 -4.17 3.02; C15 0.84 -3.13 4.86; H16 1.64 -2.50 5.27; H17 0.77 -4.04 5.48; H18 -0.11 -2.58 4.96; C19 2.45 -4.29 3.34; H20 2.65 -4.69 2.33; H21 2.42 -5.16 4.02; H22 3.32 -3.66 3.62; Ru(s) 0.71 -1.95 0.29"}}, "run_times": ["a search for a fragment's poses with the learned potential PET-MAD (86 atoms): 267 s on 16 vCPUs (AMD EPYC).", "a search for a step's saddles with the learned potential PET-MAD (86 atoms): 585 s on 16 vCPUs (AMD EPYC).", "rev-vdW-DF2 search for a saddle and its ends in our DFT code, with the learned potential PET-MAD choosing the steps (86 atoms): 470 s on 16 vCPUs (AMD EPYC).", "rev-vdW-DF2 relaxation of a slab in our DFT code (64 atoms): 29 s on 16 vCPUs (AMD EPYC).", "rev-vdW-DF2 single point on a slab in our DFT code, with a search for lower electronic states, 3 runs (64 to 86 atoms): 18 to 319 s each on 16 vCPUs (AMD EPYC).", "r²SCAN+rVV10 single point on a slab in our DFT code, with a search for lower electronic states, 2 runs (64 to 86 atoms): 115 to 130 s each on 16 vCPUs (AMD EPYC).", "optB88-vdW single point on a slab in our DFT code, with a search for lower electronic states, 2 runs (64 to 86 atoms): 35 to 53 s each on 16 vCPUs (AMD EPYC).", "RPBE single point on a slab in our DFT code, with a search for lower electronic states, 2 runs (64 to 86 atoms): 31 to 42 s each on 16 vCPUs (AMD EPYC).", "rev-vdW-DF2 force constants of an adsorbate by finite differences in our DFT code, 4 runs (86 atoms): 391 to 414 s each on 16 vCPUs (AMD EPYC)."]}